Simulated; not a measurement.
{"formula": "LaAuO", "space_group": "R-3m", "property": "band gap under pressure", "method": {"name": "r²SCAN, from cells of slightly less and more volume with the shape and atoms relaxed, at 0 K", "program": "dft", "known_error": "In our tests of r²SCAN on nine mostly stiff crystals without moments, the gap's dE/d ln V was on average 1.0 eV from the measured one and its dE/dP 7 meV per GPa, though a soft crystal's error per GPa can be many times that."}, "notes": ["The slopes leave out spin–orbit coupling, which can change them."], "caution": "Some of these results are doubtful; see the notes after them.", "values": {"gap_slope_with_pressure_meV_per_GPa": -35.4, "gap_slope_with_log_volume_eV": 3.01, "least_direct_gap_slope_with_log_volume_eV": 0.53, "hydrostatic_bulk_modulus_GPa": 85.0}, "structure": {"cell": {"a": 4.087, "c": 26.454}, "sites": [["La", "6c", 0, 0, 0.1095], ["Au", "6c", 0, 0, 0.3613], ["O", "6c", 0, 0, 0.2001]], "relaxed_in": "r²SCAN", "starting_structure": "a calculated one from the Alexandria database"}, "ground_state": {"method": "r²SCAN", "program": "dft", "energy_above_hull_meV_per_atom": 70, "band_gap_eV": 0.82, "band_gap_with_spin_orbit_eV": 0.79, "magnetic_order": "none"}, "notes_on_the_results": {"notes": ["With 2% less and more volume (steps of 0.02 in ln V), and the shape and atoms relaxed, the pressure changes by +1.79 and −1.61 GPa, which is a bulk modulus of 85.0 GPa. Each 1% of volume changes a by 0.25% and c by 0.51%.", "The r²SCAN gap changes by −59 meV when squeezed and by +62 meV when stretched, so dE/d ln V is 3.01 eV and dE/dP is −35.4 meV per GPa.", "The least direct gap changes by −9 meV when squeezed and by +13 meV when stretched, so its dE/d ln V is 0.53 eV and its dE/dP is −6.2 meV per GPa.", "A slope of under 1 eV in the volume is within the method's error, so even its sign is unsure.", "The remaining notes are on the crystal's structure and ground state.", "The crystal lies 70 meV per atom above another structure of this formula, one from Alexandria in space group P4/nmm.", "In our tests on compounds of Rh, Ir, Pd, Pt or Au with oxygen or a halogen, so narrow a gap in r²SCAN was typically 45 to 65% narrower than HSE06's, which may itself be too wide."]}, "run_times": {"this_property": ["r²SCAN relaxation in a fixed cell, 7 runs (6 atoms, 392 k-points): from 18 s (2 steps) to 33 s (4 steps) on 4 vCPUs (Intel Xeon), summing to 3.0 min.", "r²SCAN single point with band energies, 3 runs (6 atoms, 242 k-points, bands at 42 k-points): 12 to 14 s each on 4 vCPUs (Intel Xeon), summing to 38 s.", "Together these used 14 vCPU-minutes."]}}